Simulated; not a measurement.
{"formula": "Bi3AsS6", "space_group": "Cmc2_1", "property": "dielectric response", "method": {"name": "r²SCAN perturbation theory for the field, and r²SCAN+rVV10 finite displacements for the vibrations, at 0 K", "program": "dft", "known_error": "In our tests of r²SCAN on salts of Pb or Bi, without spin–orbit coupling, the static permittivity was typically 17% from the measured one and up to 68% (12 crystals), and the electronic permittivity was typically 26% too low where it was over 10 (6 crystals)."}, "notes": ["r²SCAN can greatly overstate the polar distortion of a salt of Pb or Bi, and the frequencies and the static permittivity may then be well off.", "The indices and the reflectance, at normal incidence, hold well below the gap and above the vibrations, and the polarisability is by Clausius and Mossotti's relation. A single permittivity is a mean over directions, and the single index and the reflectance follow from the mean electronic permittivity. The principal indices are listed lowest first, and the birefringence is their spread.", "Tensors have x along a and y in the plane of a and b, and a Born tensor is that of the atom at its site's listed position, with a row for each direction of the field. An element's sites are numbered in the structure's order.", "The listed frequencies are harmonic, at Γ and transverse, with each degenerate set given once. Stability away from Γ wasn't calculated.", "The static permittivity is for a cell that keeps its shape, so it leaves out any part from a piezoelectric strain.", "The remaining notes are on the crystal's structure and ground state.", "Without spin–orbit coupling, the gap in r²SCAN+rVV10 of a compound of Pb, Bi or Po can be far wider than the real one, as it is in PbTe and Bi₂Te₃.", "With spin–orbit coupling a gap in r²SCAN+rVV10 is usually too narrow, so it needn't be nearer the real one than the gap without."], "caution": "Some of these results are doubtful; see the notes after them.", "values": {"static_permittivity": 41.1, "electronic_permittivity": 11.5, "ionic_permittivity": 29.7, "refractive_index": 3.38, "principal_refractive_indices": [3.315, 3.319, 3.514], "birefringence": 0.199, "reflectance_below_the_gap": 0.296, "electronic_polarisability_Å3_per_formula_unit": 47.4, "static_permittivity_tensor": [[41.9, 0, 0], [0, 36.2, 0], [0, 0, 45.4]], "electronic_permittivity_tensor": [[11.0, 0, 0], [0, 11.0, 0], [0, 0, 12.3]], "born_charges_e": [{"site": "Bi1", "mean": 4.85, "tensor": [[4.87, 0, 0], [0, 5.36, -0.15], [0, -0.33, 4.31]]}, {"site": "Bi2", "mean": 5.46, "tensor": [[5.87, 0.84, 0.73], [1.15, 5.12, 0.05], [1.11, -0.56, 5.41]]}, {"site": "As", "mean": 3.24, "tensor": [[2.65, 0, 0], [0, 2.35, 0.21], [0, 1.22, 4.71]]}, {"site": "S1", "mean": -3.35, "tensor": [[-2.75, 0, 0], [0, -3.78, -0.78], [0, -0.31, -3.54]]}, {"site": "S2", "mean": -3.65, "tensor": [[-3.83, 0, 0], [0, -2.84, -0.19], [0, -0.77, -4.28]]}, {"site": "S3", "mean": -2.67, "tensor": [[-2.63, 0.92, 0.02], [0.65, -2.89, -0.49], [0.27, -0.38, -2.49]]}, {"site": "S4", "mean": -3.33, "tensor": [[-3.71, 0.41, -1.2], [0.21, -2.77, -0.45], [-0.42, -0.46, -3.52]]}], "infrared_active_frequencies_cm-1": [34, 38, 40, 45, 48, 51, 64, 67, 75, 80, 81, 99, 100, 103, 107, 117, 118, 124, 131, 136, 141, 147, 152, 163, 174, 180, 191, 193, 203, 206, 208, 215, 223, 228, 244, 247, 262, 267, 273, 288, 289, 310, 350, 350], "permittivity_that_each_adds": [0.14, 0.15, 0.17, 0.87, 1.41, 0.1, 1.37, 3.48, 0.7, 0.53, 0.02, 0.75, 1.49, 0.69, 4.15, 0.32, 1.33, 0.39, 3.79, 0.69, 0.54, 0.39, 1.02, 0.73, 0.4, 0.0, 0.65, 0.33, 0.39, 0.9, 0.02, 0.58, 0.0, 0.31, 0.02, 0.23, 0.03, 0.02, 0.0, 0.18, 0.0, 0.27, 0.02, 0.11], "other_optical_frequencies_cm-1": [11, 23, 48, 61, 87, 114, 131, 148, 188, 205, 231, 267, 317], "highest_polar_longitudinal_frequency_cm-1": 359}, "structure": {"cell": {"a": 10.864, "b": 13.618, "c": 6.904}, "sites": [["Bi", "4a", 0, 0.1069, 0], ["Bi", "8b", 0.192, 0.3888, 0.025], ["As", "4a", 0, 0.3324, 0.5966], ["S", "4a", 0, 0.2688, 0.2079], ["S", "4a", 0, 0.4721, 0.8176], ["S", "8b", 0.1556, 0.2451, 0.7356], ["S", "8b", 0.169, 0.0266, 0.2393]], "relaxed_in": "r²SCAN+rVV10", "starting_structure": "a calculated one from the Alexandria database"}, "ground_state": {"method": "r²SCAN+rVV10", "program": "dft", "energy_above_hull_meV_per_atom": 89, "magnetic_order": "none"}, "notes_on_the_results": {"notes": ["Of the 29.7 that the ions add to the mean permittivity, 4.15 comes from the vibration at 107 cm⁻¹ (kinetic energy 57% Bi and 37% S), 3.79 from that at 131 cm⁻¹ (68% S, 17% Bi and 15% As) and 3.48 from that at 67 cm⁻¹ (38% Bi, 32% As and 31% S). The lowest vibration that adds 0.1 or more is at 34 cm⁻¹ (82% Bi and 13% As), and adds 0.14. The polar vibrations' mean frequency, weighted by what each adds and taken over inverse squares, is 86 cm⁻¹.", "The lowest optical vibration's kinetic energy is 60% Bi, 23% S and 17% As, and the highest one's 82% S and 18% As.", "The lowest frequency is too near zero to tell whether the crystal would distort, since for such a vibration a real one under 20 cm⁻¹ can't be told from an imaginary one.", "The stiffness against its softest strain is too small, or too uncertain, to tell whether the structure is mechanically stable."]}, "run_times": {"this_property": ["r²SCAN+rVV10 finite-difference Γ-point phonons with their ground state (20 atoms, 36 k-points): 6.8 min on 16 vCPUs (Intel Xeon).", "r²SCAN DFPT permittivity and Born charges with their ground state (20 atoms, 36 k-points, further k-points of its own for the field's response): 1.9 min on 16 vCPUs (Intel Xeon).", "Together these used 2.3 vCPU-hours."]}}